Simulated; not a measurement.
{"formula": "C32H32ClN4O4Ru2", "space_group": "I-4", "property": "relaxed structure and formation energy", "method": {"name": "r²SCAN+rVV10", "program": "dft", "known_error": "On molecular and organic crystals with hydrogen in our tests, none with a Hubbard U, it put 14 formation energies 0.1 eV per atom below their measured enthalpies, and made volumes 5% too small, on average. Its competing phases and elements may have used any of our builds. Put on one zero, their energies agreed within 0.13 meV per atom in nine of ten, but about one magnetic run in fifty ended in another state."}, "notes": ["The hull is built from a list of measured and predicted phases of these elements, in the same method. Most of those were relaxed by a learned potential and then loosely by DFT, which in a few left the potential's cell as it was.", "In our tests the cohesive energies of 22 transition metals missed by 0.4 eV per atom on average, and a compound carries its elements' errors in proportion.", "The formation energy leaves out zero-point energy, which matters with so much hydrogen, and in our tests those of compounds rich in N–H bonds lay 0.06 to 0.19 eV per atom below their measured enthalpies.", "An organic compound can lie far above the hull and still keep, since its bonds change only over high barriers.", "The groups are judged by their atoms' distances, and leave out bonds to metals.", "A label such as H1 counts that element's sites, in the structure's order.", "The formation energy is relative to N₂ molecules, H₂ molecules, hcp Ru, graphite, O₂ molecules and Cl₂ molecules.", "Our list of phases has no other structure of this formula, so none was compared.", "Its gap is called direct or indirect in the zone of the magnetic cell, which is twice as large as the crystal's primitive cell and folds its bands.", "Without a U, the gap in r²SCAN+rVV10 of a compound with moments on an open d shell can be several times too narrow.", "The calculation leaves out spin–orbit coupling, which is strong on Ru, and can change or remove the moments, and with them the order and any gap.", "r²SCAN+rVV10 can choose the wrong magnetic order, or give one to a crystal that really has none."], "values": {"formation_energy_eV_per_atom": -0.17, "energy_above_hull_meV_per_atom": 165, "cohesive_energy_eV_per_atom": 5.06, "band_gap_eV": 1.31, "gap_is_direct": true, "least_direct_gap_eV": 1.31, "density_g_per_cm3": 1.79, "volume_Å3_per_atom": 9.59, "magnetic_order": "antiferromagnetic", "kind_of_order_is_decided_in_this_method": true, "net_moment_μB_per_formula_unit": 0.0, "covalent_groups_of_non_metals_per_formula_unit": {"C8H8NO": 4}, "dimensions_of_bonding": 1, "is_polar": false, "nearest_neighbours_Å": {"N–H": 1.01, "H–C": 1.08, "C–O": 1.28, "C–C": 1.39, "N–Ru": 2.04, "Ru–Cl": 2.54}, "neighbours": {"N": "1 H at 1.01 Å, 1 C at 1.31 Å and 1 Ru at 2.04 Å (C–N–Ru 121°)", "H1, H2, H3, H5, H6, H7 and H8": "1 C at 1.08 to 1.10 Å", "H4": "1 N at 1.01 Å", "Ru": "2 N at 2.04 Å, 2 O at 2.04 Å, 1 Ru at 2.28 Å and 1 Cl at 2.54 Å", "C1, C2, C4 and C6": "1 H at 1.08 Å and 2 C at 1.39 to 1.40 Å (C–C–C 119 to 121°)", "C3": "1 O at 1.28 Å, 1 N at 1.31 Å (O–C–N 121°) and 1 C at 1.49 Å", "C5 and C8": "3 C at 1.39 to 1.50 Å", "C7": "3 H (2 at 1.09 and 1 at 1.10 Å) and 1 C at 1.50 Å", "O": "1 C at 1.28 Å and 1 Ru at 2.04 Å (C–O–Ru 118°)", "Cl": "2 Ru at 2.54 Å (180° apart)"}, "lowest_mixture_of_other_formulas": [{"formula": "C", "share_of_atoms": 0.39}, {"formula": "NH3·H2O", "space_group": "Pbca", "share_of_atoms": 0.28, "formation_energy_eV_per_atom": -0.675}, {"formula": "CH4", "space_group": "I-43m", "share_of_atoms": 0.183, "formation_energy_eV_per_atom": -0.258, "structure_is_from": "the Materials Project"}, {"formula": "NH4Cl", "space_group": "P-43m", "share_of_atoms": 0.08, "formation_energy_eV_per_atom": -0.706, "structure_is_from": "the Materials Project"}, {"formula": "H2O", "space_group": "R-3", "share_of_atoms": 0.04, "formation_energy_eV_per_atom": -1.067, "structure_is_from": "the Materials Project"}, {"formula": "Ru", "share_of_atoms": 0.027}], "energy_above_that_mixture_meV_per_atom": 165}, "structure": {"cell": {"a": 13.975, "c": 7.362}, "sites": [["N", "8g", 0.0564, 0.1345, 0.3543], ["H", "8g", -0.0084, 0.7656, 0.9775], ["H", "8g", -0.0061, 0.5882, -0.0578], ["H", "8g", 0.0026, 0.3505, 0.5526], ["H", "8g", 0.0769, 0.1718, 0.243], ["H", "8g", 0.1223, 0.7541, 0.5969], ["H", "8g", 0.1402, 0.8531, 1.0309], ["H", "8g", 0.1487, 0.697, 0.3889], ["H", "8g", 0.1474, 0.3103, 0.9032], ["Ru", "4e", 0, 0, 0.3448], ["C", "8g", 0.0585, 0.7264, 0.9827], ["C", "8g", 0.06, 0.6277, -0.0391], ["C", "8g", 0.0779, 0.1749, 0.5092], ["C", "8g", 0.0796, 0.353, 0.5364], ["C", "8g", 0.1301, 0.2678, 0.5141], ["C", "8g", 0.1433, 0.7765, 1.0075], ["C", "8g", 0.1773, 0.7141, 0.5239], ["C", "8g", 0.2299, 0.2684, 0.4928], ["O", "8g", 0.0568, 0.1345, 0.6606], ["Cl", "2a", 0, 0, 0]], "relaxed_in": "r²SCAN+rVV10", "before_relaxation": {"source": "a measured one from the Crystallography Open Database", "space_group": "I-4", "cell": {"a": 14.175, "c": 7.448}, "sites": [["N", "8g", 0.0582, 0.1287, 0.3537], ["H", "8g", 0.006, 0.755, 0.9969], ["H", "8g", 0.0103, 0.5917, 0.0171], ["H", "8g", 0.0135, 0.346, 0.4801], ["H", "8g", 0.0699, 0.1572, 0.2541], ["H", "8g", 0.1319, 0.7472, 0.5781], ["H", "8g", 0.1455, 0.8401, 0.9795], ["H", "8g", 0.1503, 0.705, 0.3867], ["H", "8g", 0.1542, 0.3093, 0.9429], ["Ru", "4e", 0, 0, 0.3458], ["C", "8g", 0.0636, 0.7236, 0.998], ["C", "8g", 0.0662, 0.6258, 0.0101], ["C", "8g", 0.0791, 0.1713, 0.505], ["C", "8g", 0.079, 0.3477, 0.4882], ["C", "8g", 0.13, 0.2641, 0.4987], ["C", "8g", 0.1472, 0.7746, 0.9876], ["C", "8g", 0.1766, 0.7143, 0.5041], ["C", "8g", 0.2278, 0.2666, 0.5108], ["O", "8g", 0.0585, 0.1344, 0.6552], ["Cl", "2a", 0, 0, 0]]}}, "measured": ["Measured at an unlisted temperature: a = 14.175 Å and c = 7.448 Å (Delgado et al., Dalton transactions, 2012; COD 7030141). The relaxed volume is 3.9% smaller. In the measured cell, the relaxed fractional coordinates put the farthest atom 0.61 Å from its measured place."], "notes_on_the_results": {"notes": ["DFT reaches this structure both by itself and after a learned potential has taken the relaxation's first steps. No distortion of lower symmetry was looked for, except any that an order of spins or orbitals brings, so the crystal may be unstable against one.", "Through its 2 N, 2 O and 1 Cl, Ru shares a corner with 1 Ru (Ru–Cl–Ru 180°). That count leaves out C.", "The strongest bonds, judged by their lengths, form chains, and the shortest contact between those is H–H at 2.28 Å. Between atoms other than H it is C–O at 3.38 Å."]}, "run_times": {"relaxation_and_ground_state": ["The learned potential PET-MAD, first guess at the structure, which DFT may not use (75 atoms): 46 s on 4 vCPUs (AMD EPYC).", "r²SCAN+rVV10 single point, 12 runs: from 13 s (75 atoms, 3×3×3 k-mesh, light settings) to 50 s (150 atoms, 12 k-points, spin-polarised, light settings) on 16 vCPUs (AMD EPYC), summing to 5.3 min.", "r²SCAN+rVV10 relaxation, 5 runs (spin-polarised): from 55 s (75 atoms, 3×3×3 k-mesh, 9 steps) to 3.5 min (150 atoms, 48 k-points, 3 steps) on 16 vCPUs (AMD EPYC), summing to 8.8 min.", "r²SCAN+rVV10 single point (150 atoms, 6 k-points, spin-polarised, light settings): 67 s on 16 vCPUs (AMD EPYC).", "r²SCAN+rVV10 single point with band energies, 2 runs (150 atoms, 48 k-points, spin-polarised): 6.1 min (bands at 53 k-points) and 7.4 min (bands at 79 k-points) on 16 vCPUs (AMD EPYC).", "Together these used 7.7 vCPU-hours."]}}